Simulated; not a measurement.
{"formula": "LuAu2", "space_group": "I4/mmm", "property": "relaxed structure and ground state", "method": {"name": "rVV10", "program": "VASP 6.6.1", "in_general": "The crystal is relaxed with density functional theory in VASP, a plane-wave PAW code, using rVV10, a nonlocal van der Waals functional, with spin. DFT starts from a learned potential's guess (PET-MAD or PET-OMat) where that lies near the starting structure, and from the starting structure too where the guess goes far. A few collinear magnetic orders are tried wherever a moment survives, and the relaxation keeps the starting symmetry unless such an order lowers it. All this is at 0 K, for perfectly ordered crystals, without zero-point energy, spin–orbit coupling or a Hubbard U. VASP gives the energies, forces and stresses, and our own optimiser moves the atoms and the cell, with the stress corrected for the finite cutoff."}, "structure": {"cell": {"a": 3.705, "c": 9.071}, "sites": [["Lu", "2a", 0, 0, 0], ["Au", "4e", 0, 0, 0.3361]], "relaxed_in": "rVV10", "starting_structure": "a calculated one from the Materials Project", "before_relaxation": {"space_group": "I4/mmm", "cell": {"a": 3.645, "c": 8.897}, "sites": [["Lu", "2a", 0, 0, 0], ["Au", "4e", 0, 0, 0.3361]]}}, "values": {"volume_Å3_per_atom": 20.76, "density_g_per_cm3": 15.17, "formation_energy_eV_per_atom": -0.862, "band_gap_eV": 0.0, "magnetic_order": "none"}, "notes_on_the_results": {"notes": ["Relaxed LuAu₂: space group I4/mmm, 3 atoms in the primitive cell, 20.76 Å³ per atom, 15.17 g/cm³", "Neighbours: Lu has 10 Au (8 at 3.01 and 2 at 3.05 Å). Au has 5 Au (1 at 2.97 and 4 at 3.05 Å) and 5 Lu (4 at 3.01 and 1 at 3.05 Å). The shortest Lu–Lu distance is 3.71 Å.", "Formation energy: −0.862 eV per atom, from hcp Lu (space group P6_3/mmc) and fcc Au (space group Fm-3m).", "Magnetism: no moments. No lower state came from starting with parallel spins.", "Band gap (rVV10): none, so it is a metal. The density of states at the Fermi level, averaged over about 0.1 eV, is 0.34 per eV per atom."]}, "run_times": {"this_calculation": ["VASP, rVV10 single point, 3 runs (3 atoms, light settings): from 21 s (400 k-points) to 47 s (400 k-points, spin-polarised) on 16 vCPUs, summing to 90 s.", "The learned potential PET-OMat, finite-difference Hessian to precondition DFT's relaxation, 2 runs (3 atoms): 8 s each on 4 vCPUs (AMD EPYC).", "VASP, rVV10 relaxation, 2 runs (3 atoms): 1.9 min (400 k-points, 4 steps) and 3.6 min (1,728 k-points, 3 steps) on 16 vCPUs (AMD EPYC).", "VASP, rVV10 single point with band energies (3 atoms, 864 k-points, bands at 153 k-points): 58 s on 16 vCPUs (AMD EPYC).", "Together these used 2.1 vCPU-hours."]}}